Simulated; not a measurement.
{"formula": "C18H22Cl4N10O3Re2", "space_group": "C2/m", "property": "Bader charges", "method": {"name": "r²SCAN+rVV10, with Bader's analysis of the density", "program": "our DFT code", "known_error": "In our tests on over 100 crystals, our DFT code's and VASP's mean charges of an element differed by 0.01 e in the median, and by about 0.3 e at most, in perchlorates, where our DFT code's match a calculation with all the electrons."}, "notes": ["Sites are numbered by element in the order of the structure's list, and are given only where an element's atoms differ by 0.05 e or more.", "A Bader charge is not an oxidation state: in a salt it's usually smaller, and in an alloy it also counts how the atoms share the space.", "Our own script averages the atoms' charges, and gives any maximum of the density on a bond between two like atoms of a non-metal or metalloid to those atoms.", "The values leave out spin–orbit coupling."], "caution": "The crystal's structure or ground state is in some doubt; see the notes after the results.", "values": {"mean_charges_e": {"Re": 2.32, "C": 0.4, "O": -0.93, "N": -0.93, "H": 0.13, "Cl": -0.63}, "charges_of_unlike_sites_e": {"C1": 0.72, "C2": 0.96, "C3": 0.06, "C4": 0.42, "C5": 0.47, "C6": 0.03, "O1": -1.1, "O2": -0.84, "N1": -1.33, "N2": -0.87, "N3": -0.8, "H1": 0.15, "H2": 0.13, "H3": 0.1, "H4": 0.1, "H5": 0.17, "H6": 0.14, "H7": 0.11}, "mean_basin_volumes_Å3": {"Re": 11.6, "C": 10.8, "O": 16.0, "N": 13.0, "H": 5.9, "Cl": 31.1}}, "structure": {"cell": {"a": 14.939, "b": 10.677, "c": 8.489, "beta": 95.77}, "sites": [["Re", "4i", 0.1257, 0, 0.9696], ["C", "4i", 0.0955, 0, 0.356], ["C", "4i", 0.3861, 0, 0.3225], ["C", "4i", 0.4578, 0, 0.2203], ["C", "8j", 0.156, 0.2164, 0.3876], ["C", "8j", 0.1632, 0.257, 0.1345], ["C", "8j", 0.1754, 0.3104, 0.2844], ["O", "2a", 0, 0, 0], ["O", "4i", 0.2388, 0, 0.9588], ["N", "4i", 0.3295, 0, 0.4058], ["N", "8j", 0.1355, 0.1131, 0.3014], ["N", "8j", 0.1376, 0.1374, 0.1446], ["H", "4i", 0.0239, 0, 0.3162], ["H", "4i", 0.1056, 0, 0.4851], ["H", "4i", 0.4773, 0, 0.7079], ["H", "8j", 0.0467, 0.4159, 0.8531], ["H", "8j", 0.1548, 0.2152, 0.5144], ["H", "8j", 0.1726, 0.2965, 0.0205], ["H", "8j", 0.1976, 0.4035, 0.3156], ["Cl", "8j", 0.093, 0.1601, 0.7719]], "relaxed_in": "r²SCAN+rVV10", "starting_structure": "a measured one from the Crystallography Open Database"}, "ground_state": {"method": "r²SCAN+rVV10", "program": "our DFT code", "energy_above_hull_meV_per_atom": 286, "magnetic_order": "none"}, "notes_on_the_results": {"notes": ["The basins leave out 4% of the cell, where the density is under 0.001 electrons per bohr³.", "The remaining notes are on the crystal's structure and ground state.", "In our tests on crystals of molecules, so narrow a gap in r²SCAN+rVV10 was typically 25 to 40% narrower than HSE06's."]}, "run_times": {"this_property": ["Our DFT code, r²SCAN+rVV10 single point with Bader charges (59 atoms, 72 k-points): 34 s on 16 vCPUs (AMD EPYC)."]}}